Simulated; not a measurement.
{"formula": "Rb3KAu2H6", "space_group": "P-3m1", "property": "relaxed structure and formation energy", "method": {"name": "r²SCAN", "program": "dft", "known_error": "On compounds other than oxides and halides in our tests, it missed measured formation enthalpies by 0.06 eV per atom and volumes by 1.6% on average. Its competing phases and elements may have used any of our builds. Put on one zero, their energies agreed within 0.13 meV per atom in nine of ten, but about one magnetic run in fifty ended in another state."}, "notes": ["A learned potential took the relaxation's first steps, and DFT finished it. No distortion of lower symmetry was looked for, except any that an order of spins or orbitals brings, so the crystal may be unstable against one.", "The values with spin–orbit coupling rest on a further run, with no atom moved. All the others leave it out.", "The hull is built from a list of measured and predicted phases of these elements, in the same method. Most of those were relaxed by a learned potential and then loosely by DFT, which in a few left the potential's cell as it was.", "In our tests the cohesive energies of 22 transition metals missed by 0.4 eV per atom on average, and a compound carries its elements' errors in proportion.", "The formation energy leaves out zero-point energy, which matters with so much hydrogen.", "A label such as Rb1 counts that element's sites, in the structure's order.", "The formation energy is relative to bcc Rb, bcc K, fcc Au and H₂ molecules.", "Our list of phases has no other structure of this formula, so none was compared.", "The gap in r²SCAN is typically 20 to 30% too narrow, by our tests."], "structure": {"cell": {"a": 6.435, "c": 7.525}, "sites": [["Rb", "1a", 0, 0, 0], ["Rb", "2d", "1/3", "2/3", 0.2766], ["K", "1b", 0, 0, 0.5], ["Au", "2d", "1/3", "2/3", 0.7378], ["H", "6i", 0.1796, 0.8204, 0.736]], "relaxed_in": "r²SCAN", "before_relaxation": {"source": "a calculated one from the Alexandria database", "space_group": "P-3m1", "cell": {"a": 6.437, "c": 7.574}, "sites": [["Rb", "1a", 0, 0, 0], ["Rb", "2d", "1/3", "2/3", 0.2712], ["K", "1b", 0, 0, 0.5], ["Au", "2d", "1/3", "2/3", 0.7394], ["H", "6i", 0.1778, 0.8222, 0.7378]]}}, "values": {"formation_energy_eV_per_atom": -0.252, "energy_above_hull_meV_per_atom": 46, "cohesive_energy_eV_per_atom": 2.25, "band_gap_eV": 2.21, "gap_is_direct": true, "least_direct_gap_eV": 2.21, "density_g_per_cm3": 4.28, "volume_Å3_per_atom": 22.49, "magnetic_order": "none", "formation_energy_with_spin_orbit_eV_per_atom": -0.258, "band_gap_with_spin_orbit_eV": 2.14, "least_direct_gap_with_spin_orbit_eV": 2.14, "dimensions_of_bonding": 3, "is_polar": false, "nearest_neighbours_Å": {"Au–H": 1.71, "K–H": 2.68, "Rb–H": 2.82}, "neighbours": {"Rb1": "6 H at 2.82 Å [RbH₆ octahedron, angles 76 to 104°]", "Rb2": "6 H at 3.22 Å", "K": "6 H at 2.68 Å [KH₆ octahedron, angles 81 to 99°]", "Au": "3 H at 1.71 Å [AuH₃ trigonal plane]", "H": "1 Au at 1.71 Å, 1 K at 2.68 Å and 3 Rb (1 at 2.82 and 2 at 3.22 Å)"}, "shortest_distances_of_other_pairs_Å": {"Rb–Au": 3.47, "Rb–K": 3.76}, "lowest_mixture_of_other_formulas": [{"formula": "RbAuH2", "space_group": "I4/mcm", "share_of_atoms": 0.667, "formation_energy_eV_per_atom": -0.31, "structure_is_from": "our own calculations"}, {"formula": "KH", "space_group": "Fm-3m", "share_of_atoms": 0.167, "formation_energy_eV_per_atom": -0.292, "structure_is_from": "the Materials Project"}, {"formula": "RbH", "space_group": "Fm-3m", "share_of_atoms": 0.167, "formation_energy_eV_per_atom": -0.257, "structure_is_from": "the Materials Project"}], "energy_above_that_mixture_meV_per_atom": 46}, "notes_on_the_results": {"notes": ["No moments survive from a start with parallel spins.", "The band gap is direct, at Γ. The conduction bands are as low at a point near k = (0, 0, 0.21), to within 0.01 eV. Here k is in the reciprocal axes of the conventional cell."]}, "run_times": {"relaxation_and_ground_state": ["The learned potential PET-MAD, first guess at the structure, which DFT may not use (12 atoms): 12 s on 4 vCPUs (Intel Xeon).", "r²SCAN single point, 3 runs (12 atoms): from 5 s (3×3×3 k-mesh) to 11 s (36 k-points, spin-polarised) on 4 vCPUs (Intel Xeon), summing to 24 s.", "r²SCAN relaxation (12 atoms, 36 k-points, 7 steps): 12 s on 4 vCPUs (Intel Xeon).", "r²SCAN single point with band energies, 4 runs (12 atoms, 36 k-points): from 6 s (bands at 6 k-points) to 13 s (bands at 54 k-points) on 4 vCPUs (Intel Xeon), summing to 35 s.", "r²SCAN+SOC single point with band energies (12 atoms, 3×3×3 k-mesh, bands at 9 k-points): 5 s on 16 vCPUs (Intel Xeon).", "Together these used 6.9 vCPU-minutes."]}}